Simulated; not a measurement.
{"formula": "SrCd2Sb2", "space_group": "P-3m1", "property": "relaxed structure and ground state", "method": {"name": "PBE0", "program": "dft", "in_general": "The crystal is relaxed with density functional theory in a plane-wave PAW code, using PBE0, a hybrid functional with a quarter of exact exchange, with spin. DFT starts from a learned potential's guess (PET-MAD or PET-OMat) where that lies near the starting structure, and from the starting structure too where the guess goes far. A few collinear magnetic orders are tried wherever a moment survives, and the relaxation keeps the starting symmetry unless such an order lowers it. All this is at 0 K, for perfectly ordered crystals, without zero-point energy, spin–orbit coupling, a Hubbard U or long-range dispersion forces. Here r²SCAN relaxes each crystal first and searches its magnetic orders. PBE0 then relaxes it again on a coarser k-mesh, and its energy is corrected to the usual mesh by the change that r²SCAN shows between the two. In HSE06, where we tested it, that leaves an error of about 2 meV per atom in an insulator, and up to 20 in a metal. Where both functionals give a crystal no moments and a gap of over 0.15 eV, and r²SCAN shows that the coarser mesh displaces its structure, that is corrected in the same way.", "caveats": ["Here k is in the reciprocal axes of the conventional cell. PBE0 is meant for wide gaps. In our tests, those that it put under 5 eV were 0.5 eV too wide on average, though ZnO's and AgCl's were a little too narrow."]}, "values": {"volume_Å3_per_atom": 30.79, "density_g_per_cm3": 6.0, "formation_energy_eV_per_atom": -0.646, "band_gap_eV": 1.16, "least_direct_gap_eV": 1.18, "magnetic_order": "none"}, "structure": {"cell": {"a": 4.75, "c": 7.878}, "sites": [["Sr", "1a", 0, 0, 0], ["Cd", "2d", "1/3", "2/3", 0.3688], ["Sb", "2d", "1/3", "2/3", 0.7483]], "relaxed_in": "PBE0", "starting_structure": "a measured one from the Crystallography Open Database", "before_relaxation": {"space_group": "P-3m1", "cell": {"a": 4.709, "c": 7.822}, "sites": [["Sr", "1a", 0, 0, 0], ["Cd", "2d", "1/3", "2/3", 0.3692], ["Sb", "2d", "1/3", "2/3", 0.7492]]}}, "measured": ["Measured at an unlisted temperature: a = 4.709 Å and c = 7.822 Å (Zeitschrift für Naturforschung B 33, 382, 1978; COD 7221362). The relaxed volume is 2.5% larger. In the measured cell, the relaxed fractional coordinates put every atom within 0.01 Å of its measured place."], "notes_on_the_results": {"notes": ["Relaxed SrCd₂Sb₂: space group P-3m1, 5 atoms in the primitive cell, 30.79 Å³ per atom, 6.00 g/cm³", "Neighbours: Sr has 6 Sb at 3.38 Å and 6 Cd at 3.99 Å. Cd has 4 Sb (3 at 2.89 and 1 at 2.99 Å), 3 Cd at 3.43 Å and 3 Sr at 3.99 Å. Sb has 4 Cd (3 at 2.89 and 1 at 2.99 Å) and 3 Sr at 3.38 Å.", "Formation energy: −0.646 eV per atom, from fcc Sr (space group Fm-3m), hcp Cd (space group P6_3/mmc) and rhombohedral Sb (space group R-3m).", "Magnetism: no moments.", "r²SCAN had relaxed the crystal to 30.79 Å³ per atom.", "Band gap (PBE0): 1.16 eV, indirect, from Γ to a point near k = (0, 0, 0.16). At their nearest, the two edges' k-points lie 0.13 Å⁻¹ apart. The least direct gap is 1.18 eV, at Γ. On this structure r²SCAN's gap is 0.35 eV, and its least direct gap is 0.39 eV. Here k is in the reciprocal axes of the conventional cell. PBE0 is meant for wide gaps. In our tests, those that it put under 5 eV were 0.5 eV too wide on average, though ZnO's and AgCl's were a little too narrow."]}, "run_times": {"this_calculation": ["r²SCAN single point, 6 runs (5 atoms): from 6 s (75 k-points) to 13 s (288 k-points) on 4 vCPUs (Intel Xeon), summing to 54 s.", "r²SCAN relaxation (5 atoms, 144 k-points, 4 steps): 10 s on 4 vCPUs (Intel Xeon).", "PBE0 relaxation (5 atoms, 75 k-points, 2 steps): 25 s on 16 vCPUs (Intel Xeon).", "r²SCAN single point with band energies, 3 runs (5 atoms, 196 k-points): from 8 s (bands at 17 k-points) to 21 s (bands at 125 k-points) on 4 vCPUs (Intel Xeon), summing to 39 s.", "PBE0 single point (5 atoms, 144 k-points): 24 s on 16 vCPUs (Intel Xeon).", "PBE0 single point with band energies (5 atoms, 144 k-points, bands at 2 k-points): 33 s on 16 vCPUs (AMD EPYC).", "Together these used 29 vCPU-minutes."]}}